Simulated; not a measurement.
{"formula": "RbTlZnF6", "space_group": "P312", "property": "refractive index and optical absorption", "method": {"name": "r²SCAN by independent particles, moved to HSE06's gap, without excitons, local fields, phonons or spin–orbit coupling", "program": "dft", "known_error": "In our tests on 54 crystals with direct gaps over 1.2 eV, it missed the refractive index measured below the gap by 3% on average, while Abbe numbers were about a quarter too high, and absorption near the edge was often only half the measured."}, "notes": ["If p, d or f levels of Tl form a band edge, spin–orbit coupling mixes them, which can brighten a weak or forbidden transition, though not one that parity forbids, and can shrink the spread between polarisations.", "The onsets rest on HSE06's gap, which is too narrow in such halides, and leave out excitons, which lower a real edge and so take back part of that error. In our tests on five, that gap lay from 1.5 eV under the measured edge of absorption to 0.3 above it.", "The remaining notes are on the crystal's structure and ground state.", "The gap of a halide in r²SCAN is typically 25 to 35% too narrow, by our tests."], "values": {"refractive_index_at_long_wavelengths": 1.46, "electronic_permittivity": 2.12, "refractive_index_at_589_nm": 1.47, "refractive_index_at_589_nm_by_polarisation": {"across c": 1.48, "along c": 1.45}, "birefringence_at_long_wavelengths": 0.027, "birefringence_at_589_nm": 0.029, "abbe_number": 57, "onset_of_direct_absorption_at_1_per_μm_eV": 5.68, "onset_above_band_gap_eV": 0.52, "onset_of_direct_absorption_at_10_per_μm_eV": 6.73, "direct_absorption_at_589_nm_per_μm": 0, "efficiency_of_an_ideal_solar_cell_0.5_μm_thick_by_direct_absorption_percent": 0.0}, "structure": {"cell": {"a": 5.644, "c": 5.991}, "sites": [["Rb", "1a", 0, 0, 0], ["Tl", "1d", "1/3", "2/3", 0.5], ["Zn", "1f", "2/3", "1/3", 0.5], ["F", "6l", 0.3883, 0.0182, 0.6917]], "relaxed_in": "r²SCAN", "starting_structure": "a calculated one from the Alexandria database"}, "ground_state": {"method": "r²SCAN", "program": "dft", "energy_above_hull_meV_per_atom": 28, "magnetic_order": "none"}, "notes_on_the_results": {"notes": ["Every transition is moved up by 1.69 eV, which makes the least direct gap 5.28 eV, as in HSE06. The band gap in HSE06 is 5.16 eV, and without phonons nothing is absorbed between the two.", "The transition across r²SCAN's least direct gap, at Γ, is weak: its Kane energy 2|p|²/m is 0.02 eV, as a mean over polarisations (0.02 across c and 0.00 along c). That is summed over the 2 transitions within about 0.03 eV of the lowest. The first transition at that point whose mean Kane energy is 1 eV or more lies 1.13 eV higher.", "Direct absorption that is under 1 per μm, but can still matter in a thick piece, begins at the least direct gap of 5.28 eV.", "Some polarisation reaches 1 per μm at 5.62 eV, and at 6.25 eV all of them do, a spread of 0.64 eV. By axis, it is first reached at 5.62 eV across c and 6.25 eV along c.", "Up to 12 eV, the mean ε₂, smoothed by 0.1 eV, has peaks of 1.9 at 7.8 eV, 0.76 at 9.4 eV and 1.0 at 11.2 eV."]}, "run_times": {"this_property": ["HSE06 single point with band energies (9 atoms, 4×4×4 k-mesh, bands at 2 k-points): 20 s on 16 vCPUs (AMD EPYC).", "r²SCAN single point with independent-particle optics (9 atoms, 5×5×5 k-mesh, 72 bands, k·p interpolation between the k-points): 36 s on 4 vCPUs (Intel Xeon).", "r²SCAN single point with independent-particle optics (9 atoms, 5×5×5 k-mesh, 1 k-point for the optics, 19 empty bands): 12 s on 4 vCPUs (Intel Xeon).", "Together these used 8.5 vCPU-minutes."]}}